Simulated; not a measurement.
{"material": "amorphous Sn₄₈In₃₀Ga₂₂ oxide", "nominal_atomic_percent": {"Ga": 8.03, "In": 10.95, "O": 63.5, "Sn": 17.52}, "how_its_cells_were_made": "The learned potential PET-MAD-S 1.6 cooled 6 melts of about 100 atoms (starting temperature 3500 to 4000 K) at 77 to 88 K/ps, with its pressure corrected to DFT's, to 45% of their starting temperature, and then to 300 K in a few ps. VASP, in r²SCAN+rVV10 without spin, then relaxed each glass's atoms and volume at 0 K. Springs kept the hot anions from pairing. So fast a quench leaves more disorder than a real glass has, and the composition may really crystallise or unmix.", "cell": "Number 2 of 6. One cell's values scatter about the glass's.", "atoms_in_the_cell": {"Ga": 8, "In": 12, "O": 66, "Sn": 18}, "structure": {"method": "A learned potential's quench, last relaxed in r²SCAN+rVV10 by our DFT code.", "cubic_cell_side_angstrom": 10.976, "positions_angstrom": {"Ga": [[0.38, 6.2, 0.41], [2.32, 8.56, 3.9], [7.13, 2.91, 10.31], [8.28, 4.24, 4.51], [0.51, 9.81, 6.5], [10.21, 6.72, 6.65], [10.79, 8.45, 9.33], [2.05, 5.23, 6.33]], "In": [[9.98, 0.9, 10.28], [7.95, 5.92, 9.72], [8.56, 9.15, 7.43], [6.59, 1.23, 4.39], [8.28, 8.84, 10.82], [7.29, 3.59, 7.42], [6.4, 0.54, 0.93], [9.45, 0.57, 3.0], [6.0, 0.71, 8.05], [4.8, 9.28, 6.38], [6.06, 6.46, 4.7], [3.81, 3.19, 10.26]], "O": [[10.82, 8.3, 7.43], [7.53, 3.35, 2.93], [2.29, 6.71, 3.36], [4.7, 10.8, 1.97], [1.3, 0.29, 10.83], [9.56, 5.61, 0.36], [0.44, 1.71, 5.78], [6.74, 7.31, 10.75], [5.02, 2.59, 3.58], [8.87, 7.72, 9.09], [0.55, 6.05, 5.54], [9.8, 10.56, 6.48], [9.91, 4.31, 3.41], [2.31, 6.77, 0.42], [1.34, 0.01, 7.71], [2.68, 6.69, 7.36], [4.18, 10.48, 7.97], [4.71, 8.01, 1.66], [2.96, 1.73, 8.96], [5.53, 2.4, 0.63], [8.96, 3.55, 6.09], [7.96, 5.97, 3.8], [3.91, 4.88, 6.21], [3.6, 5.02, 9.19], [10.03, 9.62, 3.75], [5.91, 2.04, 6.3], [2.79, 2.18, 1.05], [8.63, 1.41, 4.66], [3.02, 2.14, 5.89], [0.34, 1.9, 2.79], [2.63, 0.53, 3.43], [9.9, 2.69, 0.74], [0.95, 4.84, 1.67], [1.06, 3.59, 10.19], [6.49, 5.32, 8.29], [5.78, 2.64, 9.02], [5.38, 10.64, 4.89], [7.93, 1.32, 10.71], [6.5, 9.99, 10.51], [8.85, 7.66, 5.8], [1.9, 4.07, 4.38], [9.58, 5.48, 7.78], [1.69, 8.72, 9.28], [8.68, 8.45, 1.81], [1.25, 4.0, 7.45], [5.48, 7.31, 6.49], [6.68, 9.83, 7.37], [7.14, 4.41, 0.58], [6.82, 8.33, 3.99], [1.8, 9.26, 5.43], [9.97, 10.77, 1.18], [4.12, 8.41, 4.32], [9.64, 10.01, 9.45], [0.53, 6.14, 9.48], [8.53, 3.85, 9.35], [1.76, 9.3, 2.23], [7.98, 1.53, 7.77], [10.82, 8.01, 0.2], [3.69, 10.05, 10.81], [5.02, 5.48, 3.17], [6.47, 4.45, 5.44], [10.61, 2.11, 8.37], [4.15, 4.63, 0.94], [10.62, 7.14, 2.99], [4.33, 7.62, 9.19], [7.24, 0.04, 2.75]], "Sn": [[4.71, 6.03, 7.81], [5.66, 3.85, 2.06], [10.74, 9.02, 1.91], [9.5, 1.58, 6.5], [4.65, 3.28, 5.4], [5.14, 8.54, 10.73], [8.78, 7.87, 3.76], [3.61, 6.31, 1.9], [1.64, 2.02, 7.48], [8.92, 4.22, 1.62], [2.7, 0.09, 1.46], [2.56, 10.59, 9.25], [5.42, 9.49, 3.25], [0.92, 2.87, 1.06], [10.66, 4.2, 8.85], [1.72, 2.03, 4.26], [0.62, 5.47, 3.59], [2.43, 6.81, 9.37]]}}, "density": {"method": "The volume that VASP's r²SCAN+rVV10 gave after the learned potential's quench.", "known_error": "It was 4% from the measured density (root mean square) in 45 oxide glasses and dense films.", "g_per_cm3": 6.44}, "thermal_conductivity": {"method": "Calculated by the harmonic theory of Allen and Feldman, in r²SCAN+rVV10 without spin, by our plane-wave PAW DFT code. That relaxed the cell's atoms again at its volume, to 0.003 eV/Å, and found its force constants by perturbation theory, at 500 eV and Γ. They were interpolated to 4×4×4 wavevectors, with the long-ranged forces of the Born charges. A mode's diffusivity sums its couplings to the others by the heat flux, and we gave that sum's delta function a Gaussian's standard deviation of 1 meV, which is four spacings of the lower half of the modes. The modes have Bose–Einstein statistics, and the structure is frozen at every temperature. Anharmonicity, the long free paths of sound waves, any electrons' heat and a film's interfaces are left out.", "known_error": "It usually reads low, and it failed its check on films. For about 55 bulk oxide glasses at room temperature, it gave a median 0.8 of the measured value, and 0.65 to 1.1 for eight in ten. About a quarter of those were measured as diffusivities, which we multiplied by our own heat capacities. For 19 oxide and nitride films the median was 0.8 too, but that range was 0.5 to 1.6, and it predicted the changes between one laboratory's films no better than assuming none. In–Zn and In–Ga–Zn oxides read 0.45 to 0.75, and no oxide of Hf or Zr could be checked. Other temperatures are nearly unchecked, and the cold values can be much lower still, as Si₃N₄'s was at 100 K.", "at_300_k_w_per_m_k": 0.797, "along_x_y_and_z_at_300_k_w_per_m_k": [0.807, 0.775, 0.81], "by_temperature_w_per_m_k": {"100 K": 0.444, "150 K": 0.586, "200 K": 0.683, "250 K": 0.75, "300 K": 0.797, "400 K": 0.855, "500 K": 0.887, "600 K": 0.906}}, "dielectric_response": {"method": "Perturbation theory in r²SCAN+rVV10 by our DFT code, on a shifted 2×2×2 mesh, with the ions' part from the harmonic modes at Γ. One soft mode can dominate that part in a cell.", "known_error": "These weren't themselves checked against measurements. In 356 oxide cells both constants were a median 2% above those of a method in VASP, whose static constant erred by about 25% against measured oxides. That one was 1.6 to 1.8 times too high for five of nine films with much La or Zr, and only 0.4 to 0.6 of the four highest measured constants, those of Nb₂O₅, SrTa₂O₆, LaLuO₃ and a bismuth borate.", "electronic_dielectric_constant": 4.25, "static_dielectric_constant": 15.1, "mean_born_charges_e": {"Ga": 3.08, "In": 3.35, "O": -2.08, "Sn": 4.03}}, "run_times": ["r²SCAN+rVV10 relaxation, perturbation theory with a field and Allen–Feldman sums in our DFT code (104 atoms): 703 s on 16 vCPUs (AMD EPYC)."]}